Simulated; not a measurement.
{"formula": "Na2Sn(OH)6", "space_group": "R-3", "property": "lattice thermal conductivity", "of": {"temperature_K": 300}, "method": {"name": "harmonic phonons by finite displacements in r²SCAN+rVV10", "program": "Our DFT code for the forces and phonopy 4.13 for the interpolation, with our own scripts for the force constants and sums", "known_error": "In our tests of r²SCAN, 11 of 136 crystals with a measured structure had an imaginary mode, and in 7 crystals whose lowest mode was at 20i to 73i cm⁻¹, VASP's lay within 9 cm⁻¹ of it."}, "notes": ["Wavevectors q are in the reciprocal axes of the conventional cell.", "The values leave out spin–orbit coupling.", "The remaining notes are on the crystal's structure and ground state.", "A real form can lie above another if it is made at high pressure or temperature. DFT can also misrank two forms, as r²SCAN puts rutile above anatase, and hcp Co above bcc.", "The gap in r²SCAN+rVV10 is typically 20 to 30% too narrow, by our tests."], "values": {"conductivity_W_per_m_K": null}, "structure": {"cell": {"a": 5.875, "c": 13.922}, "sites": [["Na", "6c", 0, 0, 0.333], ["Sn", "3a", 0, 0, 0], ["O", "18f", 0.0017, 0.296, 0.0813], ["H", "18f", 0.039, 0.2787, 0.1476]], "relaxed_in": "r²SCAN+rVV10", "starting_structure": "a measured one from the Crystallography Open Database"}, "ground_state": {"method": "r²SCAN+rVV10", "program": "our DFT code", "energy_above_hull_meV_per_atom": 8, "magnetic_order": "none"}, "notes_on_the_results": {"notes": ["No conductivity was calculated, since the Boltzmann equation needs every phonon to be real.", "There are imaginary modes at 4 of the 4 wavevectors that were calculated. The lowest calculated mode is 70i cm⁻¹ at q = (0, 1/2, 1). It has 58% of its kinetic energy on H and 34% on O. H moves furthest. So the crystal would distort at 0 K, unless zero-point motion prevents it. Heat can make such a structure stable, which harmonic phonons can't show. The interpolation between the waves goes down to 99i cm⁻¹, which may be its own error.", "The remaining notes are on the crystal's structure and ground state.", "The crystal lies 8 meV per atom above another structure of this formula, one from OQMD in space group P-3."]}, "run_times": {"this_property": ["Our DFT code, r²SCAN+rVV10 single point, 17 runs (15 atoms, 4×4×4 k-mesh): 9 to 12 s each on 4 vCPUs (AMD EPYC), summing to 3.2 min.", "Our DFT code, r²SCAN+rVV10 single point, 56 runs (30 atoms, 32 k-points): 5 to 10 s each on 16 vCPUs, summing to 7.0 min.", "Our DFT code, r²SCAN DFPT permittivity and Born charges with their ground state (15 atoms, 4×4×4 k-mesh, further k-points of its own for the field's response): 9 s on 16 vCPUs (AMD EPYC).", "phonopy, phonon spectrum and thermal properties from given force constants (15 atoms): 4 s on 4 vCPUs (AMD EPYC).", "phonopy, phonon density of states from given force constants (15 atoms): 2 s on 4 vCPUs (AMD EPYC).", "Together these used 2.1 vCPU-hours."]}}